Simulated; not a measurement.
{"formula": "Ti5FeIr6", "space_group": "Immm", "property": "relaxed structure and formation energy", "method": {"name": "r²SCAN", "program": "dft", "known_error": "On magnetic metals in our tests, it missed measured formation enthalpies by 0.08 eV per atom and volumes by 2% on average. Its competing phases and elements may have used any of our builds. Put on one zero, their energies agreed within 0.13 meV per atom in nine of ten, but about one magnetic run in fifty ended in another state."}, "notes": ["A learned potential took the relaxation's first steps, and DFT finished it. No distortion of lower symmetry was looked for, except any that an order of spins or orbitals brings, so the crystal may be unstable against one.", "The values with spin–orbit coupling rest on a further run, with no atom moved and the spins started along c. All the others leave it out.", "The hull is built from a list of measured and predicted phases of these elements, in the same method. Most of those were relaxed by a learned potential and then loosely by DFT, which in a few left the potential's cell as it was.", "In our tests the cohesive energies of 22 transition metals missed by 0.4 eV per atom on average, and a compound carries its elements' errors in proportion.", "The states at the Fermi level are averaged over about 0.1 eV.", "A label such as Ti1 counts that element's sites, in the structure's order.", "The formation energy is relative to ω-Ti (lower in r²SCAN than its usual form), ferromagnetic bcc Fe and fcc Ir.", "Our list of phases has no other structure of this formula, so none was compared.", "r²SCAN puts the magnetic metals Cr, Fe and Co too low in energy beside many of their compounds, so one that has been made can seem unstable, most of all where that element is among its competing phases. In our tests, the formation energies of CoSb, Co₂P, Zr₂Co, HfCo₂, FeGe, FeSi and Cr₃Si lay about 0.1 to 0.2 eV per atom above measured ones, but those of Pt's alloys with Cr or Fe (CrPt₃, FePt, FePt₃ and Fe₃Pt) lay about as far below.", "r²SCAN can give a metal moments that are too large, or that the real one lacks, and can choose the wrong order."], "caution": "Some of these results are doubtful; see the notes after them.", "values": {"formation_energy_eV_per_atom": -0.864, "energy_above_hull_meV_per_atom": 0, "cohesive_energy_eV_per_atom": 6.77, "band_gap_eV": 0.0, "states_at_fermi_level_per_eV_per_atom": 0.45, "unenhanced_sommerfeld_coefficient_mJ_per_K2_per_mol_of_atoms": 1.07, "density_g_per_cm3": 13.71, "volume_Å3_per_atom": 14.62, "magnetic_order": "ferromagnetic", "kind_of_order_is_decided_in_this_method": false, "net_moment_μB_per_formula_unit": 2.01, "formation_energy_with_spin_orbit_eV_per_atom": -0.856, "band_gap_with_spin_orbit_eV": 0.0, "states_at_fermi_level_with_spin_orbit_per_eV_per_atom": 0.47, "dimensions_of_bonding": 3, "is_polar": false, "nearest_neighbours_Å": {"Ti–Ir": 2.57, "Ti–Fe": 2.71}, "neighbours": {"Ti1": "8 Ir (4 at 2.57 and 4 at 2.62 Å) and 4 Ti at 3.04 Å", "Ti2": "8 Ir (2 at 2.60, 4 at 2.78 and 2 at 2.84 Å), 2 Fe at 2.71 Å and 2 Ti at 2.99 Å [cuboctahedron]", "Ti3": "8 Ir (2 at 2.61, 4 at 2.63 and 2 at 2.70 Å) and 4 Ti (2 at 2.99 and 2 at 3.04 Å)", "Fe": "4 Ti at 2.71 Å and 8 Ir (4 at 2.76 and 4 at 2.83 Å) [cuboctahedron]", "Ir1": "6 Ti (2 at 2.57, 2 at 2.60 and 2 at 2.70 Å), 2 Fe at 2.83 Å and 5 Ir (4 at 2.92 and 1 at 3.07 Å)", "Ir2": "7 Ti at 2.61 to 2.84 Å, 1 Fe at 2.76 Å and 4 Ir (2 at 2.90 and 2 at 2.92 Å)"}, "lowest_mixture_of_other_formulas": [{"formula": "Ti3Ir4", "space_group": "P-1", "share_of_atoms": 0.583, "formation_energy_eV_per_atom": -0.93, "structure_is_by_analogy": true}, {"formula": "TiIr", "space_group": "Cmmm", "share_of_atoms": 0.333, "formation_energy_eV_per_atom": -0.957, "structure_is_from": "OQMD"}, {"formula": "Fe", "share_of_atoms": 0.083}], "energy_above_that_mixture_meV_per_atom": -2}, "structure": {"cell": {"a": 4.137, "b": 6.918, "c": 12.262}, "sites": [["Ti", "2a", 0, 0, 0], ["Ti", "4i", 0, 0, 0.3576], ["Ti", "4j", 0.5, 0, 0.1816], ["Fe", "2d", 0.5, 0, 0.5], ["Ir", "4h", 0, 0.2783, 0.5], ["Ir", "8l", 0, 0.2345, 0.1676]], "relaxed_in": "r²SCAN", "before_relaxation": {"source": "a guess, made by putting other elements into another crystal's structure, and relaxing or resizing it with learned potentials", "space_group": "Immm", "cell": {"a": 4.135, "b": 6.957, "c": 12.21}, "sites": [["Ti", "2a", 0, 0, 0], ["Ti", "4i", 0, 0, 0.3575], ["Ti", "4j", 0.5, 0, 0.1815], ["Fe", "2d", 0.5, 0, 0.5], ["Ir", "4h", 0, 0.2776, 0.5], ["Ir", "8l", 0, 0.2354, 0.1675]]}}, "notes_on_the_results": {"notes": ["The relaxed crystal is itself among the listed phases, one built by analogy with a form of Ti₅VIr₆.", "The magnetic order is undecided, since the lowest states are too close to rank with confidence."]}, "run_times": {"relaxation_and_ground_state": ["The learned potential PET-OMat, first guess at the structure, which DFT may not use (12 atoms): 9 s on 4 vCPUs (AMD EPYC).", "r²SCAN single point, 2 runs (12 atoms, spin-polarised): 23 s (48 k-points) and 61 s (240 k-points, light settings) on 4 vCPUs (AMD EPYC).", "r²SCAN relaxation (12 atoms, 243 k-points, spin-polarised, 5 steps): 21 s on 16 vCPUs (AMD EPYC).", "r²SCAN single point, 2 runs (12 atoms, 240 k-points, light settings): 13 s and 19 s (spin-polarised) on 4 vCPUs (AMD EPYC).", "r²SCAN single point, 10 runs (spin-polarised): from 9 s (12 atoms, 288 k-points, light settings) to 1.8 min (48 atoms, 120 k-points, light settings) on 16 vCPUs, summing to 5.7 min.", "r²SCAN single point with band energies (12 atoms, 480 k-points, bands at 192 k-points, spin-polarised): 38 s on 16 vCPUs (AMD EPYC).", "r²SCAN single point with density of states (12 atoms, 135 k-points, 1,080-point k-mesh for the density of states, spin-polarised): 19 s on 16 vCPUs (AMD EPYC).", "r²SCAN+SOC single point with density of states (12 atoms, 135 k-points, 1,080-point k-mesh for the density of states): 68 s on 16 vCPUs (AMD EPYC).", "Together these used 2.3 vCPU-hours."]}}